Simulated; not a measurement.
{"formula": "C10Cl8", "space_group": "P2_1/c", "property": "point defect", "of": {"defect": "interstitial H"}, "method": {"name": "HSE06 supercell at one k-point, with the atoms held where r²SCAN+rVV10 left them after a search in PBEsol, and corrected for its size", "program": "VASP 6.6.1, with our DFT code for the band gap and the permittivities, and pydefect 0.10.1 for the correction"}, "notes": ["Charges from +1 to −1 were calculated, in a supercell of 144 atoms whose images lie 12.0 Å apart. There, at one mean-value k-point, away from Γ, VASP relaxed 14 defect structures with PBEsol, and then, with r²SCAN+rVV10, the best at each charge that the defect held. A relaxation stops, often at its first step in the second functional, once it is predicted to gain under 4 meV more in the first or 8 meV in the second, and that gain is counted. One that runs out of steps may have up to 50 meV left. The size correction (after Kumagai and Oba) uses a static permittivity of 2.4 to 4.3 by axis.", "Only its likeliest places were calculated, so a lower one may have been missed. Only the nearest neighbours are listed, so longer bonds may be left out.", "The remaining notes are on the crystal's structure and ground state.", "In a crystal of molecules, the gap in r²SCAN+rVV10 was typically 35 to 45% narrower than by G₀W₀ in our tests."], "caution": "Some of these results are doubtful; see the notes after them.", "structure": {"cell": {"a": 9.655, "b": 7.086, "c": 19.317, "beta": 111.02}, "sites": [["C", "4e", 0.0334, 0.1245, 0.2373], ["C", "4e", 0.0578, 0.1752, 0.1162], ["C", "4e", 0.0946, 0.6797, 0.4181], ["C", "4e", 0.1075, 0.1294, 0.316], ["C", "4e", 0.1248, 0.1243, 0.1924], ["C", "4e", 0.1238, 0.6185, 0.3006], ["C", "4e", 0.1855, 0.6376, 0.3769], ["C", "4e", 0.2596, 0.1053, 0.3477], ["C", "4e", 0.277, 0.0723, 0.2267], ["C", "4e", 0.3433, 0.0636, 0.3029], ["Cl", "4e", 0.0176, 0.1822, 0.3759], ["Cl", "4e", 0.1608, 0.2435, 0.5662], ["Cl", "4e", 0.1757, 0.7356, 0.5099], ["Cl", "4e", 0.2454, 0.5694, 0.2563], ["Cl", "4e", 0.3487, 0.1178, 0.4417], ["Cl", "4e", 0.3726, 0.6151, 0.4226], ["Cl", "4e", 0.3777, -0.0074, 0.1754], ["Cl", "4e", 0.4748, 0.4986, 0.156]], "relaxed_in": "r²SCAN+rVV10", "starting_structure": "a measured one from the Crystallography Open Database"}, "values": {"host_band_gap_eV": 2.91, "stable_charges": [1, 0, -1], "transition_levels": [{"charges": "+1/0", "above_valence_band_eV": 0.19, "below_conduction_band_eV": 2.73}, {"charges": "0/-1", "above_valence_band_eV": 1.67, "below_conduction_band_eV": 1.25}]}, "ground_state": {"method": "r²SCAN+rVV10", "program": "our DFT code", "energy_above_hull_meV_per_atom": 128, "magnetic_order": "none"}, "notes_on_the_results": {"notes": ["VASP then ran HSE06 on four of the defect's structures and on the perfect cell, with the atoms held. Those are the states that were stable in r²SCAN or might become so, and the hybrid hasn't tested any other charge. The valence-band top is the perfect cell's highest level, moved by r²SCAN's step from its k-point to the true top, and the gap of 2.9 eV is HSE06's by our DFT code.", "As the Fermi level rises through the gap, the defect's charge goes from +1 to 0, then −1. (+1/0) lies 0.19 eV above the valence-band top and 2.73 eV below the conduction-band bottom. (0/−1) lies 1.67 eV above the valence-band top and 1.25 eV below the conduction-band bottom.", "Counting from the valence-band top, the study from r²SCAN+rVV10's energies, in the same gap, has (+1/0) at 0.24 eV; (0/−1) at 1.53 eV.", "At a charge of +1, it has 1 C at 1.10 Å. At a charge of 0, with one unpaired electron and 41% of the atoms' spin on two C, it has 1 C at 1.09 Å. At a charge of −1, it has 1 C at 1.08 Å, and one Cl atom has moved 1.0 Å away from it.", "In r²SCAN+rVV10 the lowest state at a charge of −1 came from the proton's own structure, and lies 0.19 eV below the best from the other starting structures. From +1 to that state the H stays bonded to C, and one C–Cl bond lengthens from 1.82 to 2.96 Å.", "HSE06 often makes so wide a gap too narrow, by a few tenths of an eV or, in the widest, by over 2 eV, so levels may lie further from one edge or both than is given, and one just inside the true gap may be missed."], "on_the_method": {"known_error": "This sort of defect wasn't checked systematically, but donors' levels deeper than 0.1 eV were 0.3 eV from measured ones on average, and anion vacancies' 0.5 eV."}}, "run_times": {"this_property": ["Our DFT code, r²SCAN single point, 2 runs (72 atoms): 8 s (8 k-points) and 27 s (36 k-points) on 16 vCPUs (Intel Xeon).", "Our DFT code, r²SCAN single point with band energies, 4 runs (72 atoms): from 30 s (18 k-points, bands at 4 k-points) to 74 s (8 k-points, bands at 38 k-points) on 16 vCPUs, summing to 3.6 min.", "Our DFT code, HSE06 single point with band energies (72 atoms, 4 k-points, bands at 3 k-points): 4.3 min on 32 vCPUs (Intel Xeon).", "Our DFT code, r²SCAN DFPT Γ-point phonons, permittivity and Born charges with their ground state (72 atoms, 12 k-points, further k-points of its own for the field's response): 8.0 min on 16 vCPUs (Intel Xeon).", "pydefect, finite-size charge corrections, 18 runs: 2 to 4 s each on 4 vCPUs (AMD EPYC), summing to 46 s.", "Its runs, timed or not, include those on the perfect crystal, and the semilocal search for the defect's structures."]}}